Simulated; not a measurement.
{"formula": "HfSi", "space_group": "Pnma", "property": "lattice thermal conductivity", "of": {"temperature_K": 300}, "method": {"name": "the phonons' Boltzmann equation with three-phonon, four-phonon and isotope scattering but none by electrons, and wave-like tunnelling between branches, on forces from r²SCAN", "program": "The DFT code, phono3py 4.13 and FourPhonon 1.3, with our own scripts for the force constants", "known_error": "In our test on six metals, against the lattice's part in published calculations that have the electrons' scattering, three came within 15% and three were about 2 to 4 times too high, and four carbides and nitrides that we checked for their high values were 4 to 9 times too high."}, "notes": ["The conductivity is a mean over directions, for the perfect lattice as it is at 0 K, whether or not that survives to this temperature.", "The force constants were fitted to the forces in 140 randomly displaced supercells, without the long-range forces of Born charges, which need a gap.", "In r²SCAN the crystal has no gap, or one of under 0.1 eV. Heat that electrons carry, which is most of a good metal's, is left out, and so is their scattering of phonons. In our test, InAs, InSb and black phosphorus, whose calculated gaps are under 0.1 eV, came within 13% of their measured conductivities. Cu, TiC and θ-TaN came within 15% of the lattice's part in published calculations that have that scattering, but W was 4 times as high. Al was about 2 to 3.5 times as high as published even without it.", "The strongest bonds set the cubic forces' share, which says little of a loosely held atom.", "The carriers' medians are weighted by the heat that each mode carries, and that of the free path needn't be the product of the other two. These medians follow whichever modes still carry the heat, so more scattering can raise them.", "Branches are counted from the lowest at each wavevector.", "The phonons' mesh has 1,485 wavevectors, and a listed mode's share of the heat is that of all its equivalent wavevectors together. The modes nearest Γ also stand for the longer waves that the mesh misses, so their shares, and those of the lowest frequencies, depend on the mesh.", "The grains' walls are taken to scatter every phonon.", "The heat capacity and the diffusivity too are the vibrations' alone.", "The supercells' electrons are smeared by 0.2 eV, which weakens any anomaly that comes from the Fermi surface.", "Wavevectors q are in the reciprocal axes of the conventional cell.", "The values leave out spin–orbit coupling."], "caution": "The crystal's structure or ground state is in some doubt; see the notes after the results.", "structure": {"cell": {"a": 6.872, "b": 3.766, "c": 5.229}, "sites": [["Hf", "4c", 0.1751, 0.25, 0.1256], ["Si", "4c", 0.0433, 0.25, 0.6392]], "relaxed_in": "r²SCAN", "starting_structure": "a measured one from the Crystallography Open Database"}, "values": {"conductivity_W_per_m_K": 40, "conductivity_by_axis_W_per_m_K": {"a": 36, "b": 46, "c": 37}, "isotopically_pure_conductivity_W_per_m_K": 48, "conductivity_in_100_nm_grains_W_per_m_K": 16, "lattice_thermal_diffusivity_mm2_per_s": 18, "isochoric_heat_capacity_MJ_per_m3_K": 2.16, "heat_carriers": {"median_free_path_nm": 160, "median_speed_km_per_s": 2.5, "median_lifetime_ps": 69, "percent_of_heat_capacity_that_carries_half_the_heat": 3.5}, "frequency_below_which_heat_is_carried_cm-1": {"50%": 87, "90%": 128}, "percent_of_heat_by_frequency_cm-1": {"0 to 40": 8, "40 to 60": 13, "60 to 80": 20, "80 to 100": 27, "100 to 120": 17, "120 to 140": 13, "over 140": 2}, "percent_of_heat_by_branch": {"1": 28, "2": 19, "3": 28, "4": 6, "5": 4, "6": 2, "7 to 24": 12}, "modes_that_carry_the_most_heat": [{"branch": 3, "at": "q = (0, 1/15, 1/11)", "equivalent_wavevectors": 4, "frequency_cm-1": 42, "speed_km_per_s": 5.0, "lifetime_ps": 150, "percent_of_heat": 1.3}, {"branch": 3, "at": "q = (1/9, 0, 1/11)", "equivalent_wavevectors": 4, "frequency_cm-1": 42, "speed_km_per_s": 5.2, "lifetime_ps": 140, "percent_of_heat": 1.3}, {"branch": 3, "at": "q = (0, 1/15, 0)", "equivalent_wavevectors": 2, "frequency_cm-1": 29, "speed_km_per_s": 4.8, "lifetime_ps": 210, "percent_of_heat": 1.0}, {"branch": 3, "at": "q = (1/9, 1/15, 1/11)", "equivalent_wavevectors": 8, "frequency_cm-1": 53, "speed_km_per_s": 5.1, "lifetime_ps": 62, "percent_of_heat": 1.0}, {"branch": 3, "at": "q = (0, 0, 1/11)", "equivalent_wavevectors": 2, "frequency_cm-1": 33, "speed_km_per_s": 5.5, "lifetime_ps": 140, "percent_of_heat": 0.9}, {"branch": 3, "at": "q = (1/9, 0, 0)", "equivalent_wavevectors": 2, "frequency_cm-1": 27, "speed_km_per_s": 4.9, "lifetime_ps": 170, "percent_of_heat": 0.8}, {"branch": 3, "at": "q = (1/9, 1/15, 2/11)", "equivalent_wavevectors": 8, "frequency_cm-1": 73, "speed_km_per_s": 4.7, "lifetime_ps": 63, "percent_of_heat": 0.7}, {"branch": 3, "at": "q = (0, 2/15, 1/11)", "equivalent_wavevectors": 4, "frequency_cm-1": 63, "speed_km_per_s": 4.5, "lifetime_ps": 120, "percent_of_heat": 0.7}], "heat_capacity_weighted_anharmonic_linewidth_percent_of_frequency": 0.25, "cubic_forces_at_classical_thermal_displacements_percent_of_harmonic": 12, "four_phonon_percent_of_heat_carrying_phonons_scattering": 8, "tunnelling_percent_of_conductivity": 0}, "ground_state": {"method": "r²SCAN", "program": "dft", "energy_above_hull_meV_per_atom": 0, "magnetic_order": "none"}, "notes_on_the_results": {"notes": ["The conductivity would be 12% higher without four-phonon scattering, and 5% lower in the relaxation-time approximation.", "Our own correction for the longest sound waves, which phono3py's mesh samples poorly, gives 4% of the conductivity.", "A separate calculation of its harmonic spectrum, by frozen waves, found no imaginary mode at its own wavevectors.", "The remaining notes are on the crystal's structure and ground state.", "Learned potentials relaxed some other structures of this formula and put them higher, and DFT didn't calculate them, so one may still be lower."]}, "run_times": {"this_property": ["Drawing of randomly displaced supercells: 1 s on 4 vCPUs (AMD EPYC).", "r²SCAN single point, 144 runs: from 12 s (24 atoms, 42 k-points) to 97 s (40 atoms, 4×4×4 k-mesh) on 16 vCPUs, summing to 1.7 h.", "phono3py and FourPhonon, phonon Boltzmann transport with three-phonon scattering and randomly sampled four-phonon processes, after a fit of force constants to given forces (8 atoms, 1,485 three-phonon q-points): 4.2 min on 16 vCPUs (AMD EPYC).", "Together these used 28 vCPU-hours."]}}